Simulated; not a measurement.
{"formula": "HfSi", "space_group": "Pnma", "property": "surface energy and work function", "of": {"face": "(0 0 1)", "termination": "HfSi, with HfSi at 1.23 Å beneath it as cut"}, "method": {"name": "r²SCAN on a slab", "program": "dft", "known_error": "In our r²SCAN tests, work functions were 0.2 eV too low on average and up to 0.7 (37 faces of 16 crystals), and five elements' mean surface energies within 21% of measurement; compounds' are untested."}, "notes": ["The surface stress is rough: in our test on one face of a metal, it went from 0.8 to 1.9 N/m with the mesh and the thickness.", "The cut breaks 23.2 Hf–Hf (3.33 to 3.38 Å), 23.2 Hf–Si (2.70 to 2.88 Å) and 7.7 Si–Si (2.45 Å) bonds per nm², for the two new faces together.", "The slab is bare and stoichiometric. A learned potential (PET-OMat) chose its cut and starting positions, from which r²SCAN relaxed it. A reconstruction may have been missed, and no other thickness was tried.", "The values leave out spin–orbit coupling."], "caution": "The crystal's structure or ground state is in some doubt; see the notes after the results.", "values": {"surface_energy_J_per_m2": 1.99, "work_function_eV": 3.74, "tensile_surface_stress_averaged_over_directions_N_per_m": 0.9, "outer_atoms_move_out_from_slab_middle_A": {"Si": 0.03, "Hf": -0.16}}, "structure": {"cell": {"a": 6.872, "b": 3.766, "c": 5.229}, "sites": [["Hf", "4c", 0.1751, 0.25, 0.1256], ["Si", "4c", 0.0433, 0.25, 0.6392]], "relaxed_in": "r²SCAN", "starting_structure": "a measured one from the Crystallography Open Database", "slab": {"atoms": 24, "thickness_A": 15.7, "surface_cell": {"a": 3.77, "b": 6.87, "gamma": 90.0}}}, "ground_state": {"method": "r²SCAN", "program": "dft", "energy_above_hull_meV_per_atom": 0, "magnetic_order": "none"}, "notes_on_the_results": {"notes": ["The remaining notes are on the crystal's structure and ground state.", "Learned potentials relaxed some other structures of this formula and put them higher, and DFT didn't calculate them, so one may still be lower."]}, "run_times": {"this_property": ["The learned potential PET-OMat, screening and relaxations of candidate slabs, 3 runs (at most 112 atoms): from 22 s (1 face) to 2.5 min (13 faces) on 16 vCPUs (AMD EPYC), summing to 3.2 min.", "r²SCAN relaxation in a fixed cell, 3 runs (cell with vacuum): from 2.4 min (40 atoms, 28 k-points, 4 steps) to 3.9 min (24 atoms, 60 k-points, 5 steps) on 16 vCPUs (AMD EPYC), summing to 9.2 min.", "r²SCAN single point, 6 runs: from 9 s (8 atoms, 1,560 k-points) to 2.5 min (40 atoms, 66 k-points, cell with vacuum) on 16 vCPUs (AMD EPYC), summing to 3.9 min.", "Together these used 4.3 vCPU-hours.", "These runs were for 3 cuts of its faces together."]}}